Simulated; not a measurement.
{"material": "amorphous Al₄₇Lu₂₄Hf₁₇Sc₁₂ oxide", "family": "amorphous high-κ oxides", "design": {"base": "Al", "second": "Hf", "second_percent": 17, "third": "Lu", "third_percent": 24, "fourth": "Sc", "fourth_percent": 12, "nitrogen": 0}, "nominal_atomic_percent": {"Al": 18.18, "Hf": 6.58, "Lu": 9.28, "O": 61.32, "Sc": 4.64}, "method": "The learned potential PET-MAD-S 1.6 cooled 6 melts of about 100 atoms (starting temperature 3500 to 4300 K) at 78 to 95 K/ps, with its pressure corrected to DFT's, to 45% of their starting temperature, and then to 300 K in a few ps. r²SCAN+rVV10 then relaxed each glass's atoms and volume at 0 K. Springs kept the hot anions from pairing. So fast a quench leaves more disorder than a real glass has, and the composition may really crystallise or unmix. VASP then calculated the cells in r²SCAN+rVV10 at one k-point, without spin. A cell counts as relaxed if no force is over 0.15 eV/Å. A learned potential proposes how the ions follow a strain or a field, and directions in which it slides are pinned. That can leave one cell's modulus a fifth too high. The moduli are Voigt's averages, an upper bound. Neighbours are counted within 1.32 times the cation's usual distance to its three nearest anions, and their means are over the cations. The mean bond length averages each kind of bond's median. The formation energy is from the elements' crystals and molecules, whose runs had their own cutoff and k-meshes, with no correction. The electrons' responses are plain r²SCAN's. The spectrum is of independent electrons on a finer mesh, with the empty bands raised by HSE06's shift. Tauc's line is fitted where α is 30,000 to 200,000 per cm, and no gap is given where it ends well below the cells' lowest transitions. The index is at 633 nm, from ε∞ in a finite field, with that spectrum's dispersion.", "check_against_measurements": {"summary": "Against measurements on dense films and bulk glasses of oxides and oxynitrides, this method's mean error, and its root-mean-square error in a change, were: density 1% low and 5% (45 cases); Young's modulus 18% low and 21% (29 cases); index 1% high and 3% (34 cases); dielectric constant κ 3% low and 37% (76 cases); Tauc gap 13% low and 23% (31 cases, and 1 with no value). Over amorphous materials of all sorts, they were 1% high and 2% for 50 bond lengths, and 1% high and 13% for 53 coordination numbers. No formation energy or thermal conductivity was compared.", "properties": {"density": {"bar": "met", "least_change_taken_as_resolved": "12%"}, "Young's modulus": {"bar": "missed, with an error in a change of 21% (23% among films), against a bar of 11% and 64% for predicting no change", "least_change_taken_as_resolved": "26%"}, "refractive index": {"bar": "missed, with an error in a change of 4.1% among films, against a bar of 3.5% and 19% for predicting no change", "least_change_taken_as_resolved": "7%"}, "dielectric constant κ": {"bar": "missed, with an error in a change of 37% (45% among films), against a bar of 15% and 90% for predicting no change", "least_change_taken_as_resolved": "57%"}, "Tauc gap": {"bar": "missed, with an error in a change of 23%, against a bar of 9% and 39% for predicting no change", "least_change_taken_as_resolved": "26%"}, "mean bond length": {"bar": "missed, with an error in a change of 2.7% among films, against a bar of 2% and 22% for predicting no change", "least_change_taken_as_resolved": "4%"}, "mean coordination number": {"bar": "missed, with an error in a change of 13% (15% among films), against a bar of 10% and 69% for predicting no change", "least_change_taken_as_resolved": "17%"}}}, "density_g_per_cm3": {"mean": 6.247, "standard_error": 0.072, "cells": 6}, "youngs_modulus_gpa": {"mean": 142.662, "standard_error": 5.323, "cells": 6}, "refractive_index": {"mean": 1.901, "standard_error": 0.011, "cells": 4}, "static_dielectric_constant": {"mean": 14.4, "standard_error": 0.516, "cells": 4}, "tauc_gap_ev": {"mean": 5.69, "standard_error": 0.043, "cells": 4}, "mean_coordination": {"mean": 5.498, "standard_error": 0.047, "cells": 6}, "mean_bond_length_angstrom": {"mean": 2.038, "standard_error": 0.004, "cells": 6}, "formation_energy_ev_per_atom": {"mean": -3.524, "standard_error": 0.004, "cells": 6}, "reuss_lower_bound_on_youngs_modulus_gpa": 133.71, "neighbours": {"Al": {"O": {"number": 4.495, "median_distance_angstrom": 1.8}}, "Hf": {"O": {"number": 6.308, "median_distance_angstrom": 2.114}}, "Lu": {"O": {"number": 6.618, "median_distance_angstrom": 2.264}}, "O": {"Al": {"number": 1.339, "median_distance_angstrom": 1.8}, "Hf": {"number": 0.672, "median_distance_angstrom": 2.114}, "Lu": {"number": 0.995, "median_distance_angstrom": 2.264}, "Sc": {"number": 0.464, "median_distance_angstrom": 2.131}}, "Sc": {"O": {"number": 6.071, "median_distance_angstrom": 2.131}}}, "spectrum": {"note": "Near and below the gap it includes the defect states that so fast a quench leaves.", "photon_energy_ev": [4.7, 5.2, 5.7, 6.2, 6.7, 7.2, 7.7, 8.2, 8.7], "epsilon_2": [0.0, 0.0, 0.036, 0.236, 0.807, 1.691, 2.553, 3.147, 3.619]}, "notes_on_the_results": {"remarks": ["HSE06's highest filled and lowest empty levels at Γ, which may be a defect's, lie 5.46, 5.25, 5.36, 5.33 eV apart in the cells. It puts the six levels on each side of the gap 1.29 eV further apart, on average, than r²SCAN does.", "Tauc's line is fitted to the cells' mean r²SCAN spectrum of independent electrons, raised by that much, where α is 30,000 to 200,000 cm⁻¹. α first reaches 10,000 cm⁻¹ at 5.85 eV and 100,000 cm⁻¹ at 6.65 eV.", "The cells' own indices are 1.923, 1.874, 1.911, 1.896, and those cells' mean density is 6.307 g/cm³."]}, "run_times": ["melt and quench on the learned potential PET-MAD-S 1.6 (with VASP's single points, to correct its pressure), 6 runs (98 to 101 atoms): 8,162 to 8,562 s each on 4 vCPUs (AMD EPYC).", "r²SCAN+rVV10 relaxation in VASP, 6 runs (98 to 101 atoms): 876 to 6,736 s each on 16 vCPUs (AMD EPYC, Intel Xeon).", "r²SCAN response to a field in VASP, 4 runs (98 to 101 atoms): 1,085 to 3,129 s each on 16 vCPUs (AMD EPYC).", "r²SCAN+rVV10 force constants in VASP, 4 runs (98 to 101 atoms): 972 to 1,350 s each on 16 vCPUs (AMD EPYC, Intel Xeon).", "r²SCAN+rVV10 elastic constants in VASP, 6 runs (98 to 101 atoms): 835 to 2,836 s each on 16 vCPUs (AMD EPYC, Intel Xeon).", "HSE06 levels in VASP, 4 runs (98 to 101 atoms): 202 to 469 s each on 16 vCPUs (AMD EPYC, Intel Xeon).", "r²SCAN optical spectrum in VASP, 4 runs (98 to 101 atoms): 881 to 1,321 s each on 16 vCPUs (AMD EPYC, Intel Xeon)."]}